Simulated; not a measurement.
{"reaction": "Ti(C5Me5)F3 → Ti(C5Me5)F2 + F", "what": "Loss of F from trifluoro(pentamethylcyclopentadienyl)titanium as a radical, in the gas", "ligands": {"C5Me5": "pentamethylcyclopentadienyl"}, "about": "Each species is calculated as one uncharged molecule in vacuum, in its lowest form found, whatever its form in a real solid, liquid or vapour. Molecules are chosen to fill series, and some have never been made.", "series": ["Loss of X from Ti(C5Me5)X3 as a radical, in the gas", "Loss of F from TiF3Z as a radical, in the gas"], "method": {"program": "The DFT code, in Gaussian basis sets, with all electrons and scalar relativity (X2C).", "structures": "Shapes, conformers and spins were searched with the learned potential OrbMol-v2. The lowest few of each spin were then relaxed in PBE0-D3(BJ), which also gave the harmonic vibrations. That used x2c-TZVPPall on C and H, and the energies' basis on other atoms.", "energies": "Single points on those structures, each with a search for lower electronic states, in x2c-TZVPPall (quadruple zeta from K on) with added diffuse functions, and with no counterpoise correction. Open shells are unrestricted, and so is a singlet where that lowers it. Each species has the spin that is lowest in ωB97M-V, which is the main method. ωB97M(2) is a double hybrid. Its second-order term can fail badly for a partly filled d shell, above all in the first row.", "CCSD(T)": "On restricted Hartree–Fock orbitals, in x2c-TZVPPall, plus MP2's change on going to x2c-QZVPPall with added diffuse functions. Hf to Hg instead have cc-pwCVTZ-PP and cc-pwCVQZ-PP, with core potentials. The valence is correlated, with any shells just under it, and the rest is frozen. It isn't extrapolated to a complete basis.", "thermal_terms": "An ideal gas at 1 bar, of rigid rotors with PBE0-D3(BJ)'s unscaled harmonic vibrations. The entropy of modes under about 100 cm⁻¹ is damped by Grimme's formula. Only one conformer counts, so entropies and free energies of floppy molecules are rough. All the methods share these terms, and the spin–orbit shift.", "charges_and_bond_orders": "Intrinsic charges and spin populations come from the DFT code's own form of intrinsic atomic orbitals, and bond orders are Wiberg–Mayer indices in similar orbitals.", "spin_orbit_coupling": "Only degenerate radicals' first-order lowering is counted, from their PBE0 orbitals, or for a free atom from the DFT code's built-in PBE atom."}, "check_against_measurements": "On 30 measured transition metals' bond enthalpies (nearly all to F, Cl or methyl, and none of them to Zr or Hf), ωB97M-V is off by a mean of 18 kJ/mol (4.8%), and passes the marks that were set beforehand. Its changes between like molecules are 23% off, and 47 of the 49 clear ones have the right sign. The other methods' mean errors are PBE0-D3(BJ) 3.7%, r²SCAN-D4 6.2%, ωB97M(2) 5.3%, CCSD(T) 3.8% on 25. CCSD(T)'s leaves out 1 case with a free Cu atom or opposed spins, withheld by a rule made after this check showed that such values can be far off.", "check_of_the_search": "Of 139 random reactions that were searched again, with 2.5 times the effort and other random starts, 0 of 263 species and 2 of 32 saddles came out over 4 kJ/mol lower. The largest fall in a barrier was 41 kJ/mol (13%). The reaction enthalpies moved by a mean of 0.1 kJ/mol (0.04%). That leaves out 1 whose repeat hadn't ended.", "products_less_reactants": {"enthalpy_at_298_K_kJ_per_mol": {"ωB97M-V": 524.6, "PBE0-D3(BJ)": 522.5, "r²SCAN-D4": 564.9, "ωB97M(2)": 540.9, "CCSD(T)": 539.8}, "agreement": "The 5 values agree on its sign. They span 42 kJ/mol, or 8% of ωB97M-V's.", "its_parts_kJ_per_mol": {"ωB97M-V electronic energy": 531.2, "spin–orbit shift": -1.7, "PBE0-D3(BJ) zero-point energy": -9.0, "heating to 298 K": 4.1}, "PBE0-D3(BJ)_entropy_at_298_K_J_per_mol_K": 150, "ωB97M-V_Gibbs_energy_at_1_bar_kJ_per_mol": {"298 K": 480, "500 K": 449, "700 K": 419}, "D3(BJ)_dispersion's_part_of_PBE0's_value_kJ_per_mol": 5.6}, "the_broken_bond_in_PBE0-D3(BJ)": {"ligand": "F", "distances_Å": {"Ti–F": 1.784}, "bond_order": 0.8, "relaxed_force_constant_N_per_m": 374, "ligand's_intrinsic_charge_e": -0.5, "ligand's_Bader_charge_e": -0.67, "electronic_energy_to_part_the_unrelaxed_fragments_kJ_per_mol": 576, "their_relaxation_afterwards_kJ_per_mol": {"the rest": -47, "the ligand": 0}}, "ceilings_on_the_rate": {"method": "A rough ceiling, as no path was searched: the equilibrium constant, times the rate at which the two products would rejoin if every collision of hard spheres 5 Å across did so, and at most kT/h. A barrier to rejoining, a change of spin or the need to line up makes the real rate lower, perhaps by powers of ten. It's the forward rate alone, in the high-pressure limit, so a small molecule at a reactor's pressure can be far slower, and a surface far faster. The rates aren't checked against measurements, and an error of 10 kJ/mol changes one 8-fold at 300 °C. The methods share their entropies, whose error can be tenfold too, and isn't in the spread.", "200 °C": {"log10_of_the_rate_per_s": {"ωB97M-V": -40.1, "PBE0-D3(BJ)": -39.9, "r²SCAN-D4": -44.5, "ωB97M(2)": -41.9, "CCSD(T)": -41.8}, "spread_across_methods_in_powers_of_ten": 4.7, "in_ωB97M-V": {"set_by": "the products' parting", "ΔH_kJ_per_mol": 525, "log10_of_the_prefactor_of_exp(−ΔH/RT)_per_s": 17.9}}, "300 °C": {"log10_of_the_rate_per_s": {"ωB97M-V": -30.0, "PBE0-D3(BJ)": -29.8, "r²SCAN-D4": -33.7, "ωB97M(2)": -31.5, "CCSD(T)": -31.4}, "spread_across_methods_in_powers_of_ten": 3.9, "in_ωB97M-V": {"set_by": "the products' parting", "ΔH_kJ_per_mol": 525, "log10_of_the_prefactor_of_exp(−ΔH/RT)_per_s": 17.8}}, "400 °C": {"log10_of_the_rate_per_s": {"ωB97M-V": -23.0, "PBE0-D3(BJ)": -22.8, "r²SCAN-D4": -26.1, "ωB97M(2)": -24.2, "CCSD(T)": -24.1}, "spread_across_methods_in_powers_of_ten": 3.3, "in_ωB97M-V": {"set_by": "the products' parting", "ΔH_kJ_per_mol": 525, "log10_of_the_prefactor_of_exp(−ΔH/RT)_per_s": 17.8}}}, "species": [{"species": "Ti(C5Me5)F3", "name": "trifluoro(pentamethylcyclopentadienyl)titanium", "formula": "C10H15F3Ti", "spin": "singlet", "starts_relaxed": {"by the learned potential": 24, "by DFT, until clearly higher": 1}, "in_PBE0-D3(BJ)": {"bonds_to_the_centre": [{"ligand": "C5Me5", "count": 1, "binds": "by 5 of its 5 possible donor atoms", "distances_Å": {"Ti–C": [2.336, 2.338, 2.347, 2.352, 2.352]}, "sum_of_those_bonds'_orders": 1.28, "ligand's_intrinsic_charge_e": -0.12}, {"ligand": "F", "count": 3, "distances_Å": {"Ti–F": 1.784}, "bond_order": 0.8, "relaxed_force_constant_N_per_m": 374, "ligand's_intrinsic_charge_e": -0.5}], "angles_degrees": {"C5Me5–Ti–F": [113, 114], "F–Ti–F": [105, 106]}, "centre's_charge_e": {"intrinsic": 1.62, "Bader": 2.25}, "dipole_moment_D": 4.54, "highest_filled_level_eV": -6.97, "orbital_gap_eV": 5.48, "zero_point_energy_kJ_per_mol": 603.6, "entropy_at_298_K_J_per_mol_K": 553, "strongest_harmonic_infrared_bands_[cm⁻¹,km/mol]": [[447, 28], [683, 230], [710, 271], [3050, 108], [3148, 44]], "atoms_Å": "Ti 0.000 0.000 0.000; C -0.252 -3.196 -0.948; C -0.806 -1.836 -1.201; C -0.297 -0.908 -2.149; C 0.863 -1.154 -3.047; C -1.080 0.268 -2.072; C -0.913 1.510 -2.874; C -2.073 0.068 -1.075; C -3.093 1.074 -0.665; C -1.915 -1.239 -0.551; C -2.756 -1.868 0.503; H -0.610 -3.905 -1.700; H -0.549 -3.575 0.029; H 0.838 -3.193 -0.989; H 0.563 -1.769 -3.901; H 1.276 -0.225 -3.438; H 1.662 -1.677 -2.523; H -1.666 1.559 -3.665; H 0.067 1.556 -3.346; H -1.023 2.398 -2.251; H -3.941 1.068 -1.355; H -2.676 2.082 -0.664; H -3.479 0.871 0.333; H -2.187 -2.583 1.096; H -3.157 -1.124 1.191; H -3.599 -2.399 0.052; F 0.124 1.779 -0.029; F -0.483 -0.406 1.666; F 1.673 -0.600 -0.158"}}, {"species": "Ti(C5Me5)F2", "name": "difluoro(pentamethylcyclopentadienyl)titanium", "formula": "C10H15F2Ti", "spin": "doublet", "⟨S²⟩_in_ωB97M-V": 0.753, "starts_relaxed": {"by the learned potential": 24, "by DFT, until clearly higher": 1}, "in_PBE0-D3(BJ)": {"bonds_to_the_centre": [{"ligand": "C5Me5", "count": 1, "binds": "by 5 of its 5 possible donor atoms", "distances_Å": {"Ti–C": [2.318, 2.318, 2.322, 2.347, 2.348]}, "sum_of_those_bonds'_orders": 1.2, "ligand's_intrinsic_charge_e": -0.29}, {"ligand": "F", "count": 2, "distances_Å": {"Ti–F": 1.807}, "bond_order": 0.75, "relaxed_force_constant_N_per_m": 351, "ligand's_intrinsic_charge_e": -0.55}], "angles_degrees": {"C5Me5–Ti–F": [119, 122], "F–Ti–F": [119]}, "centre's_charge_e": {"intrinsic": 1.39, "Bader": 1.87}, "centre's_intrinsic_spin_population": 1.03, "dipole_moment_D": 3.42, "highest_filled_level_eV": -5.75, "orbital_gap_eV": 4.4, "zero_point_energy_kJ_per_mol": 594.7, "entropy_at_298_K_J_per_mol_K": 544, "strongest_harmonic_infrared_bands_[cm⁻¹,km/mol]": [[644, 141], [660, 48], [703, 158], [3044, 144], [3139, 57]], "atoms_Å": "Ti 0.000 0.000 0.000; C -0.778 -3.059 -1.112; C -1.135 -1.616 -1.221; C -0.577 -0.687 -2.138; C 0.431 -0.999 -3.193; C -1.214 0.568 -1.927; C -0.946 1.834 -2.667; C -2.139 0.420 -0.871; C -3.000 1.505 -0.320; C -2.083 -0.928 -0.418; C -2.931 -1.537 0.648; H -1.411 -3.668 -1.764; H -0.902 -3.427 -0.093; H 0.259 -3.239 -1.395; H -0.059 -1.343 -4.109; H 1.029 -0.125 -3.453; H 1.115 -1.786 -2.875; H -1.713 2.011 -3.426; H 0.017 1.807 -3.176; H -0.942 2.694 -1.995; H -3.882 1.659 -0.949; H -2.462 2.453 -0.269; H -3.352 1.270 0.684; H -2.414 -2.350 1.159; H -3.222 -0.804 1.402; H -3.850 -1.951 0.224; F 0.260 1.725 0.470; F 1.048 -1.269 0.741"}}, {"species": "F", "name": "fluorine atom", "formula": "F", "smiles": "[F]", "spin": "doublet", "⟨S²⟩_in_ωB97M-V": 0.752}], "run_times": ["search over shapes, conformers and spins, with the learned potential OrbMol-v2, 2 runs (28 to 29 atoms): 177 to 196 s each on 4 vCPUs (AMD EPYC).", "PBE0-D3(BJ) relaxations and vibrations, in the DFT code, 2 runs (28 to 29 atoms): 262 to 573 s each on 16 vCPUs (AMD EPYC).", "single points in four functionals, with PBE0's charges and bond orders, in the DFT code, 2 runs (28 to 29 atoms): 206 to 432 s each on 16 vCPUs (AMD EPYC).", "PBE0-D3(BJ) relaxations and vibrations, in the DFT code (1 atoms): 4 s on 4 vCPUs (AMD EPYC).", "single points in four functionals, with PBE0's charges and bond orders, in the DFT code (1 atoms): 3 s on 4 vCPUs (AMD EPYC).", "CCSD(T) in a triple-zeta basis, and MP2 in a quadruple-zeta one, in the DFT code, 2 runs (28 to 29 atoms): 89 to 226 s each on one H200.", "CCSD(T) in a triple-zeta basis, and MP2 in a quadruple-zeta one, in the DFT code (1 atoms): 4 s on 4 vCPUs (AMD EPYC).", "PBE0-D3(BJ) single points of the two unrelaxed fragments, in the DFT code (28 atoms): 54 s on 8 vCPUs (AMD EPYC)."]}